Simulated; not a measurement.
{"formula": "ZrCuSiP", "space_group": "P4/nmm", "property": "phonon-limited electrical resistivity", "method": {"name": "Harmonic phonons and their coupling to the electrons by linear response in r²SCAN, without spin–orbit coupling, and then the Boltzmann equation, whose result our own script scales to the converged plasma energy", "program": "dft", "known_error": "In our tests it gave 0.35 to 1.6 times the measured resistivities of 37 compounds, and typically 0.85 times."}, "notes": ["The mesh of phonons stands for a supercell 14 Å wide. The electrons' smearing of 0.4 eV, with which the phonons were calculated, can hide a weak charge-density wave. For the sums over the Fermi surface, the phonons and their coupling were interpolated onto a much denser mesh.", "The resistivity that is given without an axis is the inverse of the conductivity's mean over directions, the mean free path is a mean too, and the plasma energy a root mean square.", "In our tests on 20 superconductors, λ in r²SCAN was typically 1.5 times the value inferred from experiment."], "caution": "Some of these results are doubtful; see the notes after them.", "structure": {"origin_choice": 2, "cell": {"a": 3.578, "c": 9.511}, "sites": [["Zr", "2c", 0.25, 0.25, 0.2713], ["Cu", "2a", 0.75, 0.25, 0], ["Si", "2b", 0.75, 0.25, 0.5], ["P", "2c", 0.25, 0.25, 0.831]], "relaxed_in": "r²SCAN", "starting_structure": "a calculated one from the Materials Project"}, "values": {"resistivity_300K_microohm_cm": 16, "resistivity_by_axis_300K_microohm_cm": {"a": 12, "c": 34}, "resistivity_rise_300K_percent_per_K": 0.42, "resistivity_77K_microohm_cm": 1.2, "resistivity_of_8nm_wire_along_best_of_three_axes_300K_microohm_cm": 50, "current_weighted_mean_free_path_300K_nm": 21, "drude_lifetime_300K_fs": 29, "electronic_thermal_conductivity_by_wiedemann_franz_300K_W_per_m_K": 47, "plasma_energy_eV": 3.3, "plasma_energy_by_axis_eV": {"a": 3.7, "c": 2.2}, "root_mean_square_fermi_speed_1e6_m_per_s": 0.67, "states_of_both_spins_at_fermi_level_per_eV_per_atom": 0.14, "electron_phonon_coupling_lambda": 0.16, "transport_electron_phonon_coupling": 0.16, "phonon_energy_below_which_half_of_the_transport_coupling_lies_meV": 35, "phonon_energy_below_which_half_of_the_resistivity_at_77K_lies_meV": 21}, "ground_state": {"method": "r²SCAN", "program": "dft", "energy_above_hull_meV_per_atom": 18, "magnetic_order": "none"}, "notes_on_the_results": {"notes": ["In μΩ cm, the resistivity is 1207 times the transport coupling, λ_tr, over the square of the plasma energy in eV, times 0.88 for how fully 300 K excites the phonons, and times 0.98 for the rest: the current favours the states that scatter least, and the bands change within kT of the Fermi level. The rise with temperature and the value at 77 K are by Ziman's formula, which at 77 K lay 10 to 80% above the full Boltzmann equation in our tests.", "The wire is a square one along a, the best of three directions at right angles, whose walls scatter every electron diffusely. Wires in other directions may differ: in our two tests on cubic metals, they gave up to 7% more in NiAl, and about twice as much in ReO₃.", "The mean free path isn't scaled to the converged plasma energy, and its convergence with the mesh for the Fermi surface wasn't checked. With an eighth of the points on the mesh for the Fermi surface, the resistivity comes out within 1%, and the wire's differs by under 1%. The full mesh's density of states is within 3% of the converged one. The phonons' own mesh wasn't refined. At q = (0, 0, 0.5), q = (0.5, 0, 0.5) and q = (0.5, 0.5, 0.5) in the reciprocal axes of the cell that is given, where a distortion would double the primitive cell, the phonons are merely interpolated, so an instability there could be missed."]}, "run_times": {"this_property": ["r²SCAN single point, 2 runs (8 atoms): 6 s (100 k-points) and 14 s (726 k-points) on 4 vCPUs (AMD EPYC).", "r²SCAN relaxation (8 atoms, 324 k-points, 2 steps): 10 s on 4 vCPUs (AMD EPYC).", "r²SCAN DFPT electron–phonon coupling with its ground state, Boltzmann resistivity and Eliashberg equations (8 atoms, 128 k-points, 16-point q-mesh, 3,456-point fine k- and q-mesh): 41 min on 16 vCPUs (AMD EPYC).", "Together these used 11 vCPU-hours."]}}